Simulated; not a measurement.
{"formula": "NbNi3", "space_group": "Pmmn", "property": "relaxed structure and ground state", "method": {"name": "vdW-DF-cx", "program": "VASP 6.6.1", "in_general": "The crystal is relaxed with density functional theory in VASP, a plane-wave PAW code, using vdW-DF-cx, a nonlocal van der Waals functional, with spin. DFT starts from a learned potential's guess (PET-MAD or PET-OMat) where that lies near the starting structure, and from the starting structure too where the guess goes far. A few collinear magnetic orders are tried wherever a moment survives, and the relaxation keeps the starting symmetry unless such an order lowers it. All this is at 0 K, for perfectly ordered crystals, without zero-point energy, spin–orbit coupling or a Hubbard U. VASP gives the energies, forces and stresses, and our own optimiser moves the atoms and the cell, with the stress corrected for the finite cutoff."}, "values": {"volume_Å3_per_atom": 11.98, "density_g_per_cm3": 9.32, "formation_energy_eV_per_atom": -0.331, "band_gap_eV": 0.0, "magnetic_order": "none"}, "structure": {"origin_choice": 2, "cell": {"a": 4.206, "b": 5.057, "c": 4.504}, "sites": [["Nb", "2a", 0.25, 0.25, 0.1514], ["Ni", "2b", 0.25, 0.75, 0.1825], ["Ni", "4e", 0.25, 0.0007, 0.659]], "relaxed_in": "vdW-DF-cx", "starting_structure": "a measured one from the Crystallography Open Database", "before_relaxation": {"space_group": "Pmmn", "origin_choice": 2, "cell": {"a": 4.25, "b": 5.11, "c": 4.54}, "sites": [["Nb", "2a", 0.25, 0.25, 0.167], ["Ni", "2b", 0.25, 0.75, 0.167], ["Ni", "4e", 0.25, 0, 0.667]]}}, "measured": ["Measured at an unlisted temperature: a = 4.250 Å, b = 5.110 Å and c = 4.540 Å (Zhurnal Neorganicheskoi Khimii 3, 1626, 1958; COD 1522733). The relaxed volume is 2.8% smaller. In the measured cell, the relaxed fractional coordinates put every atom within 0.08 Å of its measured place."], "notes_on_the_results": {"notes": ["Relaxed NbNi₃: space group Pmmn, 8 atoms in the primitive cell, 11.98 Å³ per atom, 9.32 g/cm³", "Neighbours: Nb has 12 Ni at 2.53 to 2.61 Å [anticuboctahedron]. Ni1 has 8 Ni (2 at 2.49, 4 at 2.55 and 2 at 2.68 Å) and 4 Nb (2 at 2.53 and 2 at 2.59 Å) [anticuboctahedron]. Ni2 has 8 Ni at 2.49 to 2.68 Å and 4 Nb (1 at 2.55, 2 at 2.60 and 1 at 2.61 Å) [anticuboctahedron]. The shortest Nb–Nb distance is 3.56 Å.", "Formation energy: −0.331 eV per atom, from bcc Nb (space group Im-3m) and ferromagnetic fcc Ni (space group Fm-3m).", "Magnetism: no moments. No lower state came from starting with parallel spins.", "Band gap (vdW-DF-cx): none, so it is a metal. The density of states at the Fermi level, averaged over about 0.1 eV, is 0.66 per eV per atom."]}, "run_times": {"this_calculation": ["VASP, vdW-DF-cx single point, 5 runs (8 atoms): from 78 s (48 k-points, spin-polarised, light settings) to 4.4 min (490 k-points) on 16 vCPUs (AMD EPYC), summing to 12 min.", "The learned potential PET-OMat, finite-difference Hessian to precondition DFT's relaxation, 2 runs (8 atoms): 8 s each on 4 vCPUs (Intel Xeon).", "VASP, vdW-DF-cx relaxation, 2 runs (8 atoms): 5.3 min (200 k-points, 4 steps) and 11 min (490 k-points, 3 steps) on 16 vCPUs (AMD EPYC).", "VASP, vdW-DF-cx single point with band energies (8 atoms, 490 k-points, bands at 220 k-points): 5.4 min on 16 vCPUs (AMD EPYC).", "Together these used 8.9 vCPU-hours."]}}